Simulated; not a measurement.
{"formula": "LiGa(SeO3)2", "space_group": "I-42d", "property": "band gap", "method": {"name": "HSE06, without phonons or spin–orbit coupling, but for the values that name the coupling", "program": "dft"}, "notes": ["HSE06's band edges were sought on its k-mesh, at points where the ground state's bands lie at or near their edges, and where its own levels pointed to a narrower gap. So a place that symmetry doesn't fix is usually taken from those bands, and is only rough.", "Coordinates of k are in the reciprocal axes of the conventional cell."], "structure": {"cell": {"a": 10.565, "c": 9.878}, "sites": [["Li", "8d", 0.0645, 0.25, 0.125], ["Ga", "8d", 0.788, 0.25, 0.125], ["Se", "16e", 0.0536, 0.7254, 0.841], ["O", "16e", 0.0726, 0.7061, 0.253], ["O", "16e", 0.0825, 0.2046, 0.7906], ["O", "16e", 0.1596, 0.6827, 0.4978]], "relaxed_in": "r²SCAN", "starting_structure": "a measured one from the Crystallography Open Database"}, "values": {"band_gap_eV": 6.12, "gap_type": "indirect, but nearly direct", "valence_top_at": "zone-boundary point k = (0.5, 0.5, 0.5)", "conduction_bottom_at": "near k = (0.38, 0, 0)", "least_direct_gap_eV": 6.14, "least_direct_gap_at": "near k = (0.38, 0, 0)", "band_gap_with_spin_orbit_eV": 6.1}, "ground_state": {"method": "r²SCAN", "program": "dft", "energy_above_hull_meV_per_atom": 0, "band_gap_eV": 5.06, "magnetic_order": "none"}, "notes_on_the_results": {"notes": ["The gap with spin–orbit coupling is HSE06's, less the 0.02 eV that the coupling takes from the gap in r²SCAN on this structure."], "on_the_method": {"known_error": "In our tests on 19 crystals other than halides to which it gave over 6 eV, HSE06 missed the measured gap, mostly an edge of absorption, by 0.65 eV on average, and was usually too narrow."}}, "run_times": {"this_property": ["HSE06 single point with band energies (40 atoms, 16 k-points, bands at 3 k-points): 73 s on 16 vCPUs (AMD EPYC).", "r²SCAN+SOC single point with band energies (40 atoms, 3×3×3 k-mesh, with a search for the band edges over many further k-points): 1.9 min on 16 vCPUs (AMD EPYC).", "Together these used 49 vCPU-minutes.", "Of these, the runs added for a study of the band edges with spin–orbit coupling (methods run: r²SCAN+SOC) used 30 vCPU-minutes.", "A calculation may also rest on runs that weren't added for it."]}}